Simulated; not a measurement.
{"formula": "BaGd2PdO5", "space_group": "P4/mbm", "property": "orbital make-up of the electronic states", "method": {"name": "r²SCAN, with Löwdin's projections of the states", "program": "our DFT code", "known_error": "In our tests on 61 crystals, our DFT code and VASP agreed within 0.05 eV on a centre and 1 point on a share nine times in ten, but another choice of orbitals often changes a share by 10 to 60% of itself, and typically moves a centre by 0.1 eV, or by 0.3 for an early metal's d and 0.7 for a metal's p."}, "notes": ["Our DFT code projects the states on free atoms' orbitals, made orthogonal by Löwdin's method, and our own script averages over energy, so counts and shares are approximate.", "A shell's centre is the mean energy of the middle 80% of its filled states, over all its element's atoms, and its marks are the means around their 10% and 90% points. Its count includes its share of the bonds, so a formally empty shell has one too.", "What a shell has below the lowest energy that is counted, as in the 2s bands of N, O and F, is left out, so its count can be short.", "r²SCAN puts Gd's filled 4f states about 3 eV too high, and its empty ones too low.", "Energies are from the valence-band top, and states are counted down to −12 eV, or −17 for Ba 5p. A shell may have gaps between its marks, so its centre is a mean and needn't be a level. Weight in a distant band can pull a mark far out, and the centre too.", "The shares of the highest filled and the lowest empty state are means over any states that are degenerate with them. Those within 0.3 eV can differ, since a flatter band nearby can outweigh that state.", "The rest of the states lies in shells that aren't named, such as most elements' outer s, or in no orbital, as between the atoms. Most metals' empty p shells aren't projected on, so their neighbours' counts and shares take in part of that weight.", "The empty d shell of Ba is projected on for the shares, and not for the counts.", "The d shells of Ba and Gd are wide enough to take in part of the neighbours' states, so their weight in the filled states can be too high.", "These states are calculated without spin–orbit coupling, which would split Ba 5p and Gd 4f.", "The remaining notes are on the crystal's structure and ground state.", "The gap in r²SCAN is typically 20 to 30% too narrow, by our tests.", "r²SCAN can choose the wrong magnetic order, or give one to a crystal that really has none."], "structure": {"cell": {"a": 6.608, "c": 5.882}, "sites": [["Ba", "2a", 0, 0, 0], ["Gd", "4h", 0.1736, 0.6736, 0.5], ["Pd", "2d", 0, 0.5, 0], ["O", "2b", 0, 0, 0.5], ["O", "8k", 0.3586, 0.8586, 0.2548]], "relaxed_in": "r²SCAN", "starting_structure": "a measured one from the Crystallography Open Database"}, "values": {"filled_shells": {"Ba 5p": {"electrons_per_atom": 5.9, "centre_eV": -11.49, "lower_mark_eV": -11.6, "upper_mark_eV": -10.4}, "Gd 5d": {"electrons_per_atom": 1.3, "centre_eV": -2.96, "lower_mark_eV": -5.0, "upper_mark_eV": -1.1}, "Gd 4f": {"electrons_per_atom": 7.1, "centre_eV": -2.97, "lower_mark_eV": -3.4, "upper_mark_eV": -2.4}, "Pd 4d": {"electrons_per_atom": 8.5, "centre_eV": -2.37, "lower_mark_eV": -5.1, "upper_mark_eV": -0.3}, "O 2p": {"electrons_per_atom": 5.0, "centre_eV": -2.52, "lower_mark_eV": -4.7, "upper_mark_eV": -0.6}}, "shares_within_0.3_eV_of_the_valence_band_top_percent": {"O 2p": 56, "Pd 4d": 37, "Gd 5d": 2, "Gd 4f": 1, "Ba 5d": 1, "the rest": 2}, "shares_within_0.3_eV_of_the_conduction_band_bottom_percent": {"Pd 4d": 45, "O 2p": 34, "Gd 5d": 7, "Gd 4f": 4, "the rest": 9}, "shares_of_the_highest_filled_state_percent": {"O 2p": 60, "Pd 4d": 34, "Ba 5d": 2, "Gd 4f": 2, "Gd 5d": 1, "the rest": 1}, "shares_of_the_lowest_empty_state_percent": {"Pd 4d": 45, "O 2p": 32, "Gd 5d": 10, "Gd 4f": 2, "Ba 5d": 1, "the rest": 11}}, "ground_state": {"method": "r²SCAN", "program": "our DFT code", "energy_above_hull_meV_per_atom": 0, "magnetic_order": "antiferromagnetic"}, "notes_on_the_results": {"notes": ["The highest energy at which Ba 5p holds most of the states is −11.16 eV, and the next band begins 5.65 eV above that."]}, "run_times": {"this_property": ["Our DFT code, r²SCAN single point with density of states, 2 runs (18 atoms, 80 k-points, 810-point k-mesh for the density of states, spin-polarised): 76 to 77 s each on 16 vCPUs (AMD EPYC).", "Of these, the runs added for the analysis of the shells (methods run: r²SCAN) used 20 vCPU-minutes.", "Of these, the runs added for the analysis of the band edges (methods run: r²SCAN) used 21 vCPU-minutes.", "A calculation may also rest on runs that weren't added for it."]}}